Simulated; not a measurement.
{"formula": "La2Co3CuAs4", "space_group": "P-4m2", "property": "relaxed structure and formation energy", "method": {"name": "r²SCAN", "program": "dft", "known_error": "On magnetic metals in our tests, it missed measured formation enthalpies by 0.08 eV per atom and volumes by 2% on average. Its competing phases and elements may have used any of our builds. Put on one zero, their energies agreed within 0.13 meV per atom in nine of ten, but about one magnetic run in fifty ended in another state."}, "notes": ["A learned potential took the relaxation's first steps, and DFT finished it. No distortion of lower symmetry was looked for, except any that an order of spins or orbitals brings, so the crystal may be unstable against one.", "The hull is built from a list of measured and predicted phases of these elements, in the same method. Most of those were relaxed by a learned potential and then loosely by DFT, which in a few left the potential's cell as it was.", "In our tests the cohesive energies of 22 transition metals missed by 0.4 eV per atom on average, and a compound carries its elements' errors in proportion.", "The states at the Fermi level are averaged over about 0.1 eV.", "A label such as Co1 counts that element's sites, in the structure's order.", "Our list of phases has no other structure of this formula, so none was compared.", "r²SCAN puts the magnetic metals Cr, Fe and Co too low in energy beside many of their compounds, so one that has been made can seem unstable, most of all where that element is among its competing phases. In our tests, the formation energies of CoSb, Co₂P, Zr₂Co, HfCo₂, FeGe, FeSi and Cr₃Si lay about 0.1 to 0.2 eV per atom above measured ones, but those of Pt's alloys with Cr or Fe (CrPt₃, FePt, FePt₃ and Fe₃Pt) lay about as far below.", "r²SCAN can give a metal moments that are too large, or that the real one lacks, and can choose the wrong order."], "caution": "Some of these results are doubtful; see the notes after them.", "values": {"formation_energy_eV_per_atom": -0.759, "energy_above_hull_meV_per_atom": 59, "cohesive_energy_eV_per_atom": 4.5, "band_gap_eV": 0.0, "states_at_fermi_level_per_eV_per_atom": 0.33, "unenhanced_sommerfeld_coefficient_mJ_per_K2_per_mol_of_atoms": 0.78, "density_g_per_cm3": 7.9, "volume_Å3_per_atom": 17.19, "magnetic_order": "antiferromagnetic", "kind_of_order_is_decided_in_this_method": false, "net_moment_μB_per_formula_unit": 0.0, "dimensions_of_bonding": 3, "is_polar": false, "nearest_neighbours_Å": {"Co–As": 2.35, "Cu–As": 2.52, "La–As": 3.15}, "neighbours": {"La": "8 As (4 at 3.15 and 4 at 3.19 Å), 7 Co (2 at 3.25, 4 at 3.27 and 1 at 3.37 Å) and 2 Cu at 3.25 Å [1 more As at 3.83 Å]", "Co1": "4 As at 2.52 Å, 4 Cu at 2.99 Å and 4 La at 3.25 Å [CoAs₄ tetrahedron, angles 107 to 114°]", "Co2": "5 As (4 at 2.35 and 1 at 2.40 Å) and 5 La (4 at 3.27 and 1 at 3.37 Å) [distorted CoAs₅ square pyramid]", "Cu": "4 As at 2.52 Å, 4 Co at 2.99 Å and 4 La at 3.25 Å [CuAs₄ tetrahedron, angles 107 to 114°]", "As1 and As2": "4 Co at 2.35 Å and 4 La at 3.15 Å", "As3": "3 Co (1 at 2.40 and 2 at 2.52 Å), 2 Cu at 2.52 Å and 4 La at 3.19 Å"}, "shortest_distances_of_other_pairs_Å": {"Co–Co": 3.64}, "lowest_mixture_of_other_formulas": [{"formula": "LaAs", "space_group": "Fm-3m", "share_of_atoms": 0.4, "formation_energy_eV_per_atom": -1.838, "structure_is_from": "the Materials Project"}, {"formula": "CoAs2", "space_group": "P2_1/c", "share_of_atoms": 0.3, "formation_energy_eV_per_atom": -0.277, "structure_is_from": "the Materials Project"}, {"formula": "Co", "share_of_atoms": 0.2}, {"formula": "Cu", "share_of_atoms": 0.1}], "energy_above_that_mixture_meV_per_atom": 59}, "structure": {"cell": {"a": 4.233, "c": 9.592}, "sites": [["La", "2g", 0, 0.5, 0.2565], ["Co", "1a", 0, 0, 0], ["Co", "2g", 0, 0.5, 0.6075], ["Cu", "1b", 0.5, 0.5, 0], ["As", "1c", 0.5, 0.5, 0.5], ["As", "1d", 0, 0, 0.5], ["As", "2g", 0, 0.5, 0.8573]], "relaxed_in": "r²SCAN", "before_relaxation": {"source": "a calculated one from the Alexandria database", "space_group": "P-4m2", "cell": {"a": 4.242, "c": 9.577}, "sites": [["La", "2g", 0, 0.5, 0.2537], ["Co", "1a", 0, 0, 0], ["Co", "2g", 0, 0.5, 0.6117], ["Cu", "1b", 0.5, 0.5, 0], ["As", "1c", 0.5, 0.5, 0.5], ["As", "1d", 0, 0, 0.5], ["As", "2g", 0, 0.5, 0.8622]]}}, "notes_on_the_results": {"notes": ["Through its 8 As, La shares faces with 4 La and 5 Co, edges with 4 La, 2 Co and 2 Cu, and corners with 4 La, 8 Co and 4 Cu. Through its 4 As, Co1 shares edges with 4 La and 4 Cu, and corners with 8 La and 8 Co (Co–As–Co 114 to 123°). Through its 5 As, Co2 shares faces with 5 La, edges with 4 Co, and corners with 4 La, 6 Co (Co–As–Co 123 to 128°) and 2 Cu. Through its 4 As, Cu shares edges with 4 La and 4 Co, and corners with 8 La, 4 Co and 4 Cu (Cu–As–Cu 114°).", "The formation energy is relative to double hcp La, ferromagnetic fcc Co (lower in r²SCAN than its usual form), fcc Cu and black As (not its usual form).", "The magnetic order is undecided, since the lowest states are too close to rank with confidence."]}, "run_times": {"relaxation_and_ground_state": ["The learned potential PET-OMat, first guess at the structure, which DFT may not use (10 atoms): 10 s on 4 vCPUs (AMD EPYC).", "r²SCAN single point, 3 runs (10 atoms): from 19 s (64 k-points, spin-polarised) to 34 s (256 k-points, spin-polarised, light settings) on 4 vCPUs (AMD EPYC), summing to 73 s.", "r²SCAN single point, 8 runs (spin-polarised): from 21 s (20 atoms, 128 k-points, light settings) to 2.2 min (40 atoms, 64 k-points, light settings) on 16 vCPUs (AMD EPYC), summing to 5.9 min.", "r²SCAN relaxation (10 atoms, 256 k-points, spin-polarised, 5 steps): 26 s on 16 vCPUs (AMD EPYC).", "r²SCAN single point with band energies (20 atoms, 288 k-points, bands at 100 k-points, spin-polarised): 89 s on 16 vCPUs (AMD EPYC).", "Together these used 2.2 vCPU-hours."]}}